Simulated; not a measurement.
{"formula": "RbNb3O6(TeO3)2", "space_group": "Pbcm", "property": "refractive index and optical absorption", "method": {"name": "r²SCAN by independent particles, moved to HSE06's gap, without excitons, local fields, phonons or spin–orbit coupling", "program": "dft", "known_error": "In our tests on 54 crystals with direct gaps over 1.2 eV, it missed the refractive index measured below the gap by 3% on average, while Abbe numbers were about a quarter too high, and absorption near the edge was often only half the measured."}, "notes": ["If p, d or f levels of Te form a band edge, spin–orbit coupling mixes them, which can brighten a weak or forbidden transition, though not one that parity forbids, and can shrink the spread between polarisations.", "The onsets share the error of HSE06's gap. In our tests on 25 oxides of early transition metals to which it gave 2 to 4 eV, HSE06 missed the measured gap, mostly an edge of absorption, by 0.4 eV on average, and was usually too wide.", "Coordinates of k are in the reciprocal axes of the conventional cell.", "The remaining notes are on the crystal's structure and ground state.", "The gap in r²SCAN is typically 20 to 30% too narrow, by our tests."], "values": {"refractive_index_at_long_wavelengths": 2.1, "electronic_permittivity": 4.39, "refractive_index_at_589_nm": 2.16, "refractive_index_at_589_nm_by_polarisation": {"along a": 2.17, "along b": 2.1, "along c": 2.21}, "birefringence_at_long_wavelengths": 0.102, "birefringence_at_589_nm": 0.115, "abbe_number": 23, "onset_of_direct_absorption_at_1_per_μm_eV": 4.19, "onset_above_band_gap_eV": 0.33, "onset_of_direct_absorption_at_10_per_μm_eV": 4.73, "direct_absorption_at_589_nm_per_μm": 0, "efficiency_of_an_ideal_solar_cell_0.5_μm_thick_by_direct_absorption_percent": 0.0}, "structure": {"cell": {"a": 4.029, "b": 14.983, "c": 17.573}, "sites": [["Rb", "4d", 0.2207, 0.0752, 0.25], ["Nb", "4d", 0.2416, 0.7936, 0.25], ["Nb", "8e", 0.2358, 0.6506, 0.0696], ["Te", "8e", 0.3816, 0.0872, 0.5968], ["O", "4c", 0.7029, 0.25, 0], ["O", "4d", 0.2067, 0.2997, 0.25], ["O", "8e", 0.21, 0.1466, 0.068], ["O", "8e", 0.2867, 0.5677, 0.5234], ["O", "8e", 0.2945, 0.7077, 0.1679], ["O", "8e", 0.2978, 0.6046, 0.6736], ["O", "8e", 0.2993, 0.5306, 0.1274]], "relaxed_in": "r²SCAN", "starting_structure": "a calculated one from the Materials Project"}, "ground_state": {"method": "r²SCAN", "program": "dft", "energy_above_hull_meV_per_atom": 0, "magnetic_order": "none"}, "notes_on_the_results": {"notes": ["Every transition is moved up by 0.92 eV, which makes the least direct gap 3.94 eV, as in HSE06. The band gap in HSE06 is 3.86 eV, and without phonons nothing is absorbed between the two.", "The transition across r²SCAN's least direct gap, at the zone-boundary point k = (0.5, 0, 0), is forbidden or nearly so: its Kane energy 2|p|²/m is under 0.01 eV. The first transition at that point whose mean Kane energy is 1 eV or more lies 0.84 eV higher.", "Some polarisation reaches 1 per μm at 4.05 eV, and at 4.21 eV all of them do, a spread of 0.17 eV. By axis, it is first reached at 4.05 eV along a, 4.15 eV along b and 4.21 eV along c.", "Up to 11 eV, the mean ε₂, smoothed by 0.1 eV, has peaks of 7.9 at 6.6 eV and 4.1 at 9.1 eV."]}, "run_times": {"this_property": ["HSE06 single point with band energies (72 atoms, 6 k-points, bands at 8 k-points): 51 s on 32 vCPUs (AMD EPYC).", "r²SCAN single point with independent-particle optics (72 atoms, 16 k-points, 4-point k-mesh for the optics, 586 bands, k·p interpolation between the k-points): 3.4 min on 16 vCPUs (Intel Xeon).", "r²SCAN single point with independent-particle optics (72 atoms, 16 k-points, 1 k-point for the optics, 174 empty bands): 2.1 min on 16 vCPUs (Intel Xeon).", "Together these used 1.9 vCPU-hours."]}}